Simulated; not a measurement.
{"formula": "Ga2O3", "space_group": "C2/m", "property": "point defect", "of": {"defect": "B on O's site", "site": ["O", "4i", 0.1642, 0, 0.6092]}, "method": {"name": "r²SCAN supercell at one k-point, searched from several starting structures in PBEsol, corrected for its size, and set against HSE06's band edges", "program": "VASP 6.6.1, with our DFT code for the band edges and the permittivity, and pydefect 0.10.1 for the correction", "known_error": "This sort of defect wasn't checked systematically, but donors' levels deeper than 0.1 eV were 0.4 eV from measured ones on average, and anion vacancies' 0.6 eV; formation energies were 0.5 eV off for Schottky and Frenkel pairs, nearly all in halides, and a like calculation of neutral oxygen vacancies was 0.8 eV off."}, "notes": ["The remaining notes are on the crystal's structure and ground state.", "The gap in r²SCAN is typically 20 to 30% too narrow, by our tests."], "caution": "Some of these results are doubtful; see the notes after them.", "structure": {"cell": {"a": 12.255, "b": 3.039, "c": 5.808, "beta": 103.81}, "sites": [["Ga", "4i", 0.0905, 0, 0.2948], ["Ga", "4i", 0.3413, 0, 0.1855], ["O", "4i", 0.1642, 0, 0.6092], ["O", "4i", 0.1733, 0, 0.0635], ["O", "4i", 0.4963, 0, 0.7562]], "relaxed_in": "r²SCAN", "starting_structure": "a measured one from the Crystallography Open Database"}, "values": {"stable_charges": null, "transition_levels": null, "formation_energy_with_fermi_level_at_valence_band_top_eV": null, "formation_energy_with_fermi_level_in_mid_gap_eV": null}, "ground_state": {"method": "r²SCAN", "program": "our DFT code", "energy_above_hull_meV_per_atom": 0, "magnetic_order": "none"}, "notes_on_the_results": {"notes": ["Charges from +3 to −3 were calculated, in a supercell of 80 atoms whose images lie 9.5 Å apart. There, at one mean-value k-point, away from Γ, VASP relaxed 134 defect structures with PBEsol, and then, with r²SCAN, the best at each charge that the defect held. A relaxation stops, often at its first step in the second functional, once it is predicted to gain under 4 meV more in the first or 8 meV in the second, and that gain is counted. One that runs out of steps may have up to 50 meV left. The size correction (after Kumagai and Oba) uses a static permittivity of 10.0 to 12.4 by axis. Each of three sites of O had its own search through the charges. The numbers here are for the site O1, on which the defect costs least in PBEsol at a charge of −3.", "The band edges are HSE06's, by our DFT code, 4.2 eV apart. Aligned by the mean electrostatic potential, HSE06's valence-band top lies 0.85 eV below r²SCAN's, and its conduction-band bottom 0.33 eV above r²SCAN's, whose gap is 3.00 eV with the supercell's settings. Unless it is said below, a deep level stays put while those edges move, so its depth changes by that edge's shift.", "The defect's levels aren't settled, since at a charge of +3 the whole cell rearranged. Started from the same rearrangement, the perfect supercell gains nothing that matters in PBEsol, so the rearrangement is the defect's own, and reaches too far for this cell.", "The study goes on without counting those runs of the defect, so none of the numbers below is settled. As the Fermi level rises through the gap, the defect's charge goes from +3 to +2, then +1, then 0, then −2. (+3/+2) lies 3.36 eV above the valence-band top and 0.82 eV below the conduction-band bottom. (+2/+1) lies 3.47 eV above the valence-band top and 0.71 eV below the conduction-band bottom. (+1/0) lies 3.75 eV above the valence-band top and 0.43 eV below the conduction-band bottom. (0/−2) lies 4.10 eV above the valence-band top and 0.08 eV below the conduction-band bottom. It takes more than one electron at once (negative U), and there the charge −1 lies 0.15 eV higher.", "At a charge of −2, with one unpaired electron and 44% of the atoms' spin on one B, it has 3 Ga at 1.95 to 2.02 Å, where O had 3 Ga at 1.83 to 1.94 Å, and lies 0.4 Å off the site. At a charge of 0, with one unpaired electron and 50% of the atoms' spin on one B and one Ga, it has 1 O at 1.56 Å and 2 Ga at 1.97 to 2.08 Å, where O had 3 Ga at 1.83 to 1.94 Å (of which 1 Ga is now 2.34 Å away), and lies 0.7 Å off the site, and one O atom has moved 0.9 Å towards the defect's site. At a charge of +1, it has 2 O at 1.54 to 1.60 Å and 1 Ga at 2.05 Å, where O had 3 Ga at 1.83 to 1.94 Å (of which 2 Ga are now 2.08 to 3.82 Å away), and lies 1.7 Å off the site. At a charge of +2, with one unpaired electron and 45% of the atoms' spin on one B and one Ga, it has 3 O at 1.44 to 1.54 Å, where O had 3 Ga at 1.83 to 1.94 Å (of which 3 Ga are now 2.11 to 3.72 Å away), and lies 2.1 Å off the site, and 2 Ga atoms have moved 0.7 Å off their sites. At a charge of +3, it has 3 O at 1.47 Å, where O had 3 Ga at 1.83 to 1.94 Å (of which 3 Ga are now 2.11 to 3.73 Å away), and lies 2.0 Å off the site.", "Formation energy, not settled: 1.61 eV with the Fermi level in mid-gap (−4.66 eV at the valence-band top and 5.76 eV at the conduction-band bottom), under the conditions of growth that favour the defect most, with chemical potentials, counted from the elements at 0 K, of −1.46 eV for B and −3.36 eV for O, in equilibrium with solid GaO from our own calculations and solid GaBO₃ from the Materials Project. Where the energy is below zero, the defect would form until it had moved the Fermi level.", "At a charge of +2 the defect can capture a hole from the valence-band top, which frees 3.36 eV. Its luminescence isn't settled, since its levels aren't, so these numbers are only for information. The atoms then move, by 3.6 amu^½ Å in mass-weighted distance, and give 1.29 eV to phonons, so the emission peaks at 2.07 eV. Of that relaxation, 0.41 eV is the correction for the cell's size, mostly for the ions' polarisation beyond it. The motion and its forces are only those within the cell. By the forces that set off that motion, the phonons' mean energy is 65 meV, and so the Huang–Rhys factor is 20. That makes the band 0.68 eV wide at half its height in the cold, and 0.74 eV at 300 K. The two states' parabolas cross 0.83 eV up, which is the classical barrier to capture without light. Any error in HSE06's gap passes into these energies.", "At a charge of +3 at least one starting structure didn't settle, or rearranged the whole cell, and is left out. That near the conduction-band bottom, and at so high a charge, (0/−2) may not lie in the gap at all, given the error of the correction for the cell's size. (0/−2) lies inside r²SCAN's own conduction band, and is in the gap only if it really stays put while that edge moves to HSE06's.", "The levels on the other sites are only for information, and are from r²SCAN's energies, counted from HSE06's valence-band top. On O3 it costs 0.10 eV less in mid-gap, and has (+3/+2) at 3.13 eV; (+2/0) at 3.32 eV; (0/−1) at 3.92 eV. On O2 it costs 0.78 eV more in mid-gap, and has (+3/+2) at 2.88 eV; (+2/+1) at 3.29 eV; (+1/−1) at 4.07 eV.", "These further numbers aren't settled. Another state at a charge of +3 isn't counted, since the whole cell rearranged. If it is counted, then by r²SCAN's own states, at +3, +2, +1, 0, −1, −2 and −3, (+3/+1) lies 0.44 eV below the conduction-band bottom. The formation energy in mid-gap is then 0.96 eV, under the conditions of growth that favour the defect most.", "No charge more positive than +3 was calculated, though it may reach one, so a level may be missing, and the formation energy too high. At a charge of +2 and +3 it has moved so far that it is really an interstitial beside a vacancy. Only the nearest neighbours are listed, so longer bonds may be left out. An element's sites are numbered in the order in which the structure lists them.", "No functional gave this defect settled charges or levels, so there are none to compare. The defect wasn't calculated in DD-RSH-CAM."]}, "run_times": {"this_property": ["Our DFT code, r²SCAN single point (10 atoms, 96 k-points): 14 s on 4 vCPUs (Intel Xeon).", "Our DFT code, HSE06 single point with band energies (10 atoms, 72 k-points, bands at 5 k-points): 32 s on 16 vCPUs (Intel Xeon).", "Our DFT code, r²SCAN single point with band energies (10 atoms, 200 k-points, bands at 4 k-points): 5 s on 4 vCPUs (Intel Xeon).", "Our DFT code, r²SCAN DFPT Γ-point phonons, permittivity and Born charges with their ground state (10 atoms, 96 k-points, further k-points of its own for the field's response): 20 s on 16 vCPUs (Intel Xeon).", "pydefect, finite-size charge corrections, 143 runs: 2 to 3 s each on 4 vCPUs, summing to 4.8 min.", "Its runs, timed or not, include those on the perfect crystal, and any on an element, but not those behind its hull of competing phases."]}}